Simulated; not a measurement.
{"formula": "Ba2CaAl2P4", "space_group": "C2/m", "property": "self-trapping of a carrier as a small polaron", "of": {"carrier": "hole"}, "method": {"name": "r²SCAN+rVV10 supercell at one k-point, searched from several distortions in PBEsol, with the carrier's self-interaction avoided by taking its energy from an orbital of the distorted, neutral cell and its forces from a run with a twentieth of it", "program": "VASP 6.6.1, with our DFT code for the permittivities", "known_error": "In 34 cases in oxides and halides, of which only three were free holes, it agreed with measurement on whether a carrier traps itself."}, "notes": ["A starting distortion around a single atom was calculated for P, and for no other element.", "Only a few of the crystal's bonds and sites were distorted, so a trap elsewhere isn't ruled out."], "caution": "The crystal's structure or ground state is in some doubt; see the notes after the results.", "structure": {"cell": {"a": 15.568, "b": 4.015, "c": 7.581, "beta": 109.69}, "sites": [["Ba", "4i", 0.1233, 0, 0.5421], ["Ca", "2a", 0, 0, 0], ["Al", "4i", 0.329, 0, 0.0229], ["P", "4i", 0.2109, 0, 0.1747], ["P", "4i", 0.4723, 0, 0.2469]], "relaxed_in": "r²SCAN+rVV10", "starting_structure": "a calculated one from the Alexandria database"}, "values": {"trapping_energy_eV": 0.0}, "ground_state": {"method": "r²SCAN+rVV10", "program": "our DFT code", "energy_above_hull_meV_per_atom": 6, "magnetic_order": "none"}, "notes_on_the_results": {"notes": ["The supercell has 54 atoms, and its images lie 10.7 Å apart. In that cell, at one mean-value k-point, away from Γ, VASP relaxed two starting distortions with PBEsol, in which none bound the hole, and then the likeliest of them with r²SCAN+rVV10. In r²SCAN+rVV10, at that k-point, the undistorted cell's highest filled orbital is 82% on P and 11% on Ba, counting only what lies within spheres about the atoms.", "No self-trapped hole was found. From the likeliest starting structure it spread too far to count as localised in both functionals, even when the forces that it exerts on the atoms were artificially increased. So the trapping energy is given as 0. A large polaron, wider than the cell, isn't ruled out.", "The remaining notes are on the crystal's structure and ground state.", "At its size, the gap in r²SCAN+rVV10 is typically 20 to 40% too narrow, by our tests, and can be under half the real one."]}, "run_times": {"this_property": ["Our DFT code, r²SCAN single point, 2 runs (9 atoms): 9 s (48 k-points) and 17 s (200 k-points) on 4 vCPUs (AMD EPYC).", "Our DFT code, r²SCAN single point with band energies (9 atoms, 108 k-points, bands at 179 k-points): 9 s on 16 vCPUs (AMD EPYC).", "Our DFT code, r²SCAN single point with band energies, 2 runs (9 atoms, 108 k-points): 12 s (bands at 37 k-points) and 20 s (bands at 32 k-points) on 4 vCPUs (AMD EPYC).", "Our DFT code, r²SCAN DFPT Γ-point phonons, permittivity and Born charges with their ground state (9 atoms, 200 k-points, 945-point k-mesh for the density and further k-points of its own for the field's response): 1.7 min on 16 vCPUs (AMD EPYC)."]}}